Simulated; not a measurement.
{"formula": "VRu", "space_group": "Pm-3m", "property": "lattice thermal conductivity", "of": {"temperature_K": 300}, "method": {"name": "the phonons' Boltzmann equation with three-phonon, four-phonon and isotope scattering but none by electrons or spins, and wave-like tunnelling between branches, on forces from r²SCAN", "program": "The DFT code, phono3py 4.13 and FourPhonon 1.3, with our own scripts for the force constants", "known_error": "In our test on six metals, against the lattice's part in published calculations that have the electrons' scattering, three came within 15% and three were about 2 to 4 times too high, and four carbides and nitrides that we checked for their high values were 4 to 9 times too high."}, "notes": ["The conductivity is a mean over directions, for the perfect lattice as it is at 0 K, whether or not that survives to this temperature.", "The force constants were fitted to the forces in 72 randomly displaced supercells, without the long-range forces of Born charges, which need a gap.", "The forces are those of the ferromagnetic state that was calculated, at 0 K. Heat that the spins carry is left out, and so is their scattering of phonons. That scattering would lower the lattice's part, above all where the spins are disordered.", "In r²SCAN the crystal has no gap, or one of under 0.1 eV. Heat that electrons carry, which is most of a good metal's, is left out, and so is their scattering of phonons. In our test, InAs, InSb and black phosphorus, whose calculated gaps are under 0.1 eV, came within 13% of their measured conductivities. Cu, TiC and θ-TaN came within 15% of the lattice's part in published calculations that have that scattering, but W was 4 times as high. Al was about 2 to 3.5 times as high as published even without it. TiN, HfN, TaC and NbC, which were checked for their high values, were 4 to 9 times as high as published lattice parts.", "The strongest bonds set the cubic forces' share, which says little of a loosely held atom.", "The carriers' medians are weighted by the heat that each mode carries, and that of the free path needn't be the product of the other two. These medians follow whichever modes still carry the heat, so more scattering can raise them.", "Branches are counted from the lowest at each wavevector.", "The phonons' mesh has 9,261 wavevectors, and a listed mode's share of the heat is that of all its equivalent wavevectors together. The modes nearest Γ also stand for the longer waves that the mesh misses, so their shares, and those of the lowest frequencies, depend on the mesh.", "Tunnelling between branches is in the conductivity, and is left out of the shares of the heat and of the medians. Tunnelling isn't calculated again for any figure in grains, with one isotope or without four-phonon scattering.", "The grains' walls are taken to scatter every phonon.", "The heat capacity and the diffusivity too are the vibrations' alone.", "The supercells' electrons are smeared by 0.2 eV, which weakens any anomaly that comes from the Fermi surface.", "Wavevectors q are in the reciprocal axes of the conventional cell.", "The remaining notes are on the crystal's structure and ground state.", "A real form can lie above another if it is made at high pressure or temperature. DFT can also misrank two forms, as r²SCAN puts rutile above anatase, and hcp Co above bcc.", "r²SCAN can give a metal moments that are too large, or that the real one lacks, and can choose the wrong order."], "values": {"conductivity_W_per_m_K": 16, "isotopically_pure_conductivity_W_per_m_K": 17, "conductivity_in_100_nm_grains_W_per_m_K": 13, "lattice_thermal_diffusivity_mm2_per_s": 5.6, "isochoric_heat_capacity_MJ_per_m3_K": 2.89, "heat_carriers": {"median_free_path_nm": 11, "median_speed_km_per_s": 2.4, "median_lifetime_ps": 4.8, "percent_of_heat_capacity_that_carries_half_the_heat": 12}, "frequency_below_which_heat_is_carried_cm-1": {"50%": 118, "90%": 217}, "percent_of_heat_by_frequency_cm-1": {"0 to 25": 4, "25 to 50": 8, "50 to 75": 12, "75 to 100": 15, "100 to 125": 16, "125 to 150": 13, "150 to 175": 8, "175 to 200": 11, "200 to 225": 6, "225 to 250": 5, "over 250": 4}, "percent_of_heat_by_branch": {"1": 21, "2": 26, "3": 26, "4": 12, "5": 8, "6": 6}, "modes_that_carry_the_most_heat": [{"branch": 3, "at": "q = (1/21, 1/21, 0)", "equivalent_wavevectors": 12, "frequency_cm-1": 47, "speed_km_per_s": 5.9, "lifetime_ps": 35, "percent_of_heat": 2.5}, {"branch": 3, "at": "q = (2/21, 1/21, 0)", "equivalent_wavevectors": 24, "frequency_cm-1": 71, "speed_km_per_s": 5.2, "lifetime_ps": 23, "percent_of_heat": 1.9}, {"branch": 3, "at": "q = (2/21, 1/21, 1/21)", "equivalent_wavevectors": 24, "frequency_cm-1": 77, "speed_km_per_s": 4.9, "lifetime_ps": 23, "percent_of_heat": 1.7}, {"branch": 3, "at": "q = (1/21, 0, 0)", "equivalent_wavevectors": 6, "frequency_cm-1": 33, "speed_km_per_s": 6.1, "lifetime_ps": 31, "percent_of_heat": 1.3}, {"branch": 1, "at": "q = (1/21, 0, 0)", "equivalent_wavevectors": 6, "frequency_cm-1": 18, "speed_km_per_s": 3.3, "lifetime_ps": 99, "percent_of_heat": 1.2}, {"branch": 2, "at": "q = (1/21, 0, 0)", "equivalent_wavevectors": 6, "frequency_cm-1": 18, "speed_km_per_s": 3.3, "lifetime_ps": 99, "percent_of_heat": 1.2}, {"branch": 3, "at": "q = (1/21, 1/21, 1/21)", "equivalent_wavevectors": 8, "frequency_cm-1": 57, "speed_km_per_s": 5.7, "lifetime_ps": 30, "percent_of_heat": 1.2}, {"branch": 2, "at": "q = (1/21, 1/21, 0)", "equivalent_wavevectors": 12, "frequency_cm-1": 25, "speed_km_per_s": 3.3, "lifetime_ps": 49, "percent_of_heat": 1.0}], "heat_capacity_weighted_anharmonic_linewidth_percent_of_frequency": 1.1, "cubic_forces_at_classical_thermal_displacements_percent_of_harmonic": 14, "four_phonon_percent_of_heat_carrying_phonons_scattering": 11, "tunnelling_percent_of_conductivity": 1}, "structure": {"cell": {"a": 2.996}, "sites": [["V", "1a", 0, 0, 0], ["Ru", "1b", 0.5, 0.5, 0.5]], "relaxed_in": "r²SCAN", "starting_structure": "a measured one from the Crystallography Open Database"}, "ground_state": {"method": "r²SCAN", "program": "dft", "energy_above_hull_meV_per_atom": 17, "magnetic_order": "ferromagnetic"}, "notes_on_the_results": {"notes": ["The conductivity would be 14% higher without four-phonon scattering, and 7% lower in the relaxation-time approximation.", "Our own correction for the longest sound waves, which phono3py's mesh samples poorly, gives 4% of the conductivity.", "A separate calculation of its harmonic spectrum, by frozen waves, found no imaginary mode at its own wavevectors.", "The remaining notes are on the crystal's structure and ground state.", "The crystal's relaxation began in space group P4/mmm with 2 atoms in the primitive cell, and ended within 0.03 Å of the higher symmetry of space group Pm-3m.", "Another structure of this formula, one from OQMD in space group Pmma, lies 6 meV per atom below the crystal."]}, "run_times": {"this_property": ["Drawing of randomly displaced supercells: 1 s on 4 vCPUs (AMD EPYC).", "r²SCAN single point, 76 runs (spin-polarised): from 19 s (16 atoms, 72 k-points) to 1.9 min (30 atoms, 100 k-points) on 16 vCPUs, summing to 59 min.", "phono3py and FourPhonon, phonon Boltzmann transport with three-phonon scattering and randomly sampled four-phonon processes, after a fit of force constants to given forces (2 atoms, 9,261 three-phonon q-points): 2.7 min on 16 vCPUs (AMD EPYC).", "Together these used 16 vCPU-hours."]}}